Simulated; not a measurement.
{"formula": "KCuCl3", "space_group": "P2_1/c", "property": "phonon spectrum", "method": {"name": "harmonic phonons by finite displacements in r²SCAN+rVV10", "program": "The DFT code for the forces and phonopy 4.13 for the interpolation, with our own scripts for the force constants and sums", "known_error": "In our tests of r²SCAN on magnetic insulators, mostly with a U, the highest optical frequency at Γ, without any longitudinal shift, was typically 1% from the measured one and at worst 35% (17 crystals), and the entropy, which lacks the spins' part, up to 22% too low (4)."}, "notes": ["The force constants are from frozen waves at 8 distinct wavevectors, on a superlattice that is at least 7 Å across.", "The LO–TO splitting is from Born charges and ε∞ found by perturbation theory with PBEsol+U, on the crystal as relaxed in PBEsol+U, with a U of 7 eV on Cu, so the longitudinal modes and the highest frequency are less sure than the rest.", "On a superlattice under 10 Å across the displacements may be off by 5% or more, since it has few of the long waves on which they rest.", "The sums over the modes are given whether or not the crystal survives to each temperature, and leave out anharmonicity, thermal expansion and the spins' part.", "An instability between the calculated wavevectors could be missed, as could a weak one to a uniform strain.", "The Debye temperature is that of a Debye spectrum with the same mean frequency, and can lie far from the usual one, which rests on the sound waves.", "The dispersion's lines are in the reciprocal axes of the conventional cell, and run from Γ up to the wave that doubles the primitive cell. A point with * is interpolated, which is least sure for the lowest branches, and can make a real mode imaginary. At ζ = 0 the longitudinal modes have their shift for that direction. On a superlattice under 10 Å across, a low mode with * can be off by half or more, as one was in our test of HfVGe.", "Wavevectors q are in the reciprocal axes of the conventional cell.", "The remaining notes are on the crystal's structure and ground state.", "Without a U, the gap in r²SCAN+rVV10 of a compound with moments on an open d shell can be several times too narrow.", "r²SCAN+rVV10 can choose the wrong magnetic order, or give one to a crystal that really has none."], "caution": "The crystal's structure or ground state is in some doubt; see the notes after the results.", "structure": {"cell": {"a": 3.902, "b": 12.196, "c": 10.529, "beta": 76.25}, "sites": [["K", "4e", 0.4972, 0.1647, -0.0064], ["Cu", "4e", 0.222, 0.0508, 0.6361], ["Cl", "4e", -0.1476, 0.1962, 0.6767], ["Cl", "4e", 0.1, 0.4984, 0.3459], ["Cl", "4e", 0.3613, 0.0878, 0.4164]], "relaxed_in": "r²SCAN+rVV10", "starting_structure": "a calculated one from the Materials Project"}, "values": {"has_imaginary_modes": false, "highest_frequency_cm-1": 339, "optical_frequencies_at_gamma_cm-1": [35, 42, 53, 53, 55, 55, 62, 64, 65, 72, 76, 76, 82, 83, 89, 93, 94, 94, 95, 96, 101, 106, 114, 119, 121, 121, 124, 126, 130, 130, 132, 132, 142, 146, 151, 160, 166, 181, 183, 188, 189, 201, 201, 206, 210, 271, 272, 273, 274, 289, 294, 294, 300, 307, 308, 338, 339], "frequencies_at_zone_boundary_cm-1": {"q = (0, 1/2, 0)": [23, 23, 26, 26, 46, 46, 50, 50, 58, 58, 69, 69, 76, 76, 77, 77, 83, 83, 88, 88, 98, 98, 104, 104, 110, 110, 118, 118, 123, 123, 128, 128, 130, 130, 136, 136, 156, 156, 168, 168, 181, 181, 190, 190, 203, 203, 206, 206, 271, 271, 274, 274, 294, 294, 300, 300, 308, 308, 339, 339], "q = (0, 0, 1/2)": [28, 28, 32, 32, 45, 45, 53, 53, 63, 63, 67, 67, 75, 75, 84, 84, 88, 88, 91, 91, 96, 96, 102, 102, 109, 109, 119, 119, 120, 120, 125, 125, 131, 131, 138, 138, 149, 149, 153, 153, 184, 184, 188, 188, 203, 203, 212, 212, 268, 268, 278, 278, 291, 291, 296, 296, 323, 323, 334, 334], "q = (0, 1/2, 1/2)": [32, 32, 38, 38, 40, 40, 53, 53, 63, 63, 70, 70, 74, 74, 80, 80, 84, 84, 97, 97, 99, 99, 105, 105, 106, 106, 114, 114, 121, 121, 128, 128, 129, 129, 138, 138, 147, 147, 154, 154, 186, 186, 188, 188, 202, 202, 212, 212, 268, 268, 277, 277, 293, 293, 294, 294, 323, 323, 334, 334], "q = (1/2, 0, 1/2)": [49, 49, 55, 55, 58, 58, 65, 65, 71, 71, 72, 72, 79, 79, 90, 90, 95, 95, 99, 99, 110, 110, 111, 111, 116, 116, 130, 130, 133, 133, 142, 142, 144, 144, 148, 148, 161, 161, 174, 174, 180, 180, 188, 188, 201, 201, 203, 203, 270, 270, 275, 275, 291, 291, 299, 299, 307, 307, 332, 332], "q = (1/2, 0, 0)": [50, 50, 51, 51, 59, 61, 64, 66, 69, 76, 79, 81, 82, 89, 89, 90, 96, 97, 101, 102, 104, 105, 109, 119, 121, 122, 124, 127, 129, 130, 135, 138, 144, 144, 146, 146, 155, 156, 172, 174, 181, 183, 184, 188, 198, 202, 209, 212, 270, 272, 274, 275, 290, 292, 296, 297, 315, 316, 326, 327], "q = (1/2, 1/2, 0)": [50, 50, 54, 54, 59, 59, 60, 60, 74, 74, 81, 81, 85, 85, 91, 91, 96, 96, 97, 97, 110, 110, 112, 112, 119, 119, 127, 127, 131, 131, 135, 135, 143, 143, 147, 147, 155, 155, 174, 174, 182, 182, 186, 186, 200, 200, 211, 211, 270, 270, 275, 275, 291, 291, 296, 296, 315, 315, 327, 327], "q = (1/2, 1/2, 1/2)": [51, 51, 55, 55, 61, 61, 64, 64, 66, 66, 74, 74, 81, 81, 87, 87, 93, 93, 105, 105, 107, 107, 110, 110, 121, 121, 130, 130, 131, 131, 137, 137, 146, 146, 151, 151, 161, 161, 174, 174, 180, 180, 188, 188, 201, 201, 203, 203, 270, 270, 275, 275, 290, 290, 299, 299, 306, 306, 332, 332]}, "dispersion_cm-1": {"(ζ, 0, 0)": {"ζ = 0": [0, 0, 0, 35, 42, 53, 53, 55, 55, 62, 64, 65, 72, 76, 82, 83, 83, 89, 93, 94, 94, 95, 96, 101, 110, 114, 119, 121, 123, 124, 126, 130, 131, 132, 132, 146, 151, 160, 163, 166, 181, 183, 188, 189, 201, 201, 206, 210, 272, 272, 273, 274, 289, 294, 300, 302, 307, 309, 338, 339], "ζ = 1/4*": [36, 36, 48, 51, 52, 55, 58, 61, 66, 68, 72, 72, 76, 78, 80, 83, 91, 96, 98, 100, 104, 107, 108, 110, 114, 114, 119, 120, 129, 129, 132, 134, 135, 141, 150, 151, 154, 155, 163, 165, 179, 181, 187, 187, 200, 201, 211, 211, 270, 270, 274, 274, 291, 291, 295, 299, 311, 312, 333, 334], "ζ = 1/2": [50, 50, 51, 51, 59, 61, 64, 66, 69, 76, 79, 81, 82, 89, 89, 90, 96, 97, 101, 102, 104, 105, 109, 119, 121, 122, 124, 127, 129, 130, 135, 138, 144, 144, 146, 146, 155, 156, 172, 174, 181, 183, 184, 188, 198, 202, 209, 212, 270, 272, 274, 275, 290, 292, 296, 297, 315, 316, 326, 327]}, "(0, ζ, 0)": {"ζ = 0": [0, 0, 0, 35, 42, 53, 53, 55, 56, 62, 64, 65, 72, 76, 76, 82, 84, 89, 93, 94, 95, 96, 97, 101, 106, 114, 119, 121, 122, 124, 126, 130, 130, 132, 132, 142, 146, 160, 166, 172, 181, 183, 188, 189, 201, 201, 207, 210, 271, 272, 273, 274, 294, 294, 299, 300, 307, 308, 338, 339], "ζ = 1/4*": [12, 13, 25, 31, 37, 50, 51, 56, 58, 61, 66, 69, 72, 74, 76, 81, 83, 86, 89, 92, 96, 97, 101, 104, 106, 112, 119, 120, 122, 125, 127, 128, 130, 131, 133, 139, 150, 163, 163, 172, 181, 182, 189, 189, 201, 202, 206, 208, 271, 272, 273, 274, 294, 294, 300, 300, 308, 308, 338, 339], "ζ = 1/2": [23, 23, 26, 26, 46, 46, 50, 50, 58, 58, 69, 69, 76, 76, 77, 77, 83, 83, 88, 88, 98, 98, 104, 104, 110, 110, 118, 118, 123, 123, 128, 128, 130, 130, 136, 136, 156, 156, 168, 168, 181, 181, 190, 190, 203, 203, 206, 206, 271, 271, 274, 274, 294, 294, 300, 300, 308, 308, 339, 339]}, "(0, 0, ζ)": {"ζ = 0": [0, 0, 0, 35, 42, 53, 53, 55, 55, 62, 64, 65, 72, 76, 76, 82, 83, 91, 93, 94, 94, 95, 96, 101, 112, 114, 119, 121, 121, 124, 126, 130, 132, 132, 132, 142, 146, 151, 160, 166, 181, 183, 188, 191, 201, 201, 206, 210, 272, 273, 273, 274, 289, 294, 296, 300, 307, 317, 338, 339], "ζ = 1/4*": [14, 16, 36, 37, 45, 46, 48, 52, 61, 62, 64, 64, 75, 77, 77, 84, 87, 90, 90, 93, 95, 99, 99, 101, 106, 113, 116, 120, 123, 126, 127, 127, 129, 131, 136, 140, 143, 149, 159, 160, 181, 184, 188, 190, 200, 206, 207, 212, 269, 270, 276, 276, 289, 293, 296, 297, 315, 320, 336, 338], "ζ = 1/2": [28, 28, 32, 32, 45, 45, 53, 53, 63, 63, 67, 67, 75, 75, 84, 84, 88, 88, 91, 91, 96, 96, 102, 102, 109, 109, 119, 119, 120, 120, 125, 125, 131, 131, 138, 138, 149, 149, 153, 153, 184, 184, 188, 188, 203, 203, 212, 212, 268, 268, 278, 278, 291, 291, 296, 296, 323, 323, 334, 334]}}, "density_of_states": {"bin_width_cm-1": 20, "percent_of_modes": [0, 2, 9, 10, 10, 11, 11, 8, 3, 7, 6, 0, 0, 7, 7, 3, 4]}, "mean_frequency_cm-1": 152, "mean_frequency_by_element_cm-1": {"K": 107, "Cu": 156, "Cl": 165}, "debye_temperature_of_the_mean_frequency_K": 291, "widest_gap_cm-1": 54, "branch_groups": [{"branches": 48, "range_cm-1": [0, 214], "kinetic_energy_percent": {"Cl": 57, "K": 25, "Cu": 18}}, {"branches": 4, "range_cm-1": [268, 278], "kinetic_energy_percent": {"Cl": 93}}, {"branches": 8, "range_cm-1": [289, 339], "kinetic_energy_percent": {"Cl": 61, "Cu": 39}}], "zero_point_energy_meV_per_atom": 28.2, "vibrational_free_energy_meV_per_atom": {"50 K": 27, "100 K": 22, "200 K": -1, "298 K": -35, "600 K": -182, "1000 K": -436}, "vibrational_entropy_J_per_K_mol_atoms": {"50 K": 5.5, "100 K": 14.7, "200 K": 28.5, "298 K": 37.6, "600 K": 54.5, "1000 K": 67.2}, "isochoric_heat_capacity_J_per_K_mol_atoms": {"50 K": 9.4, "100 K": 17.0, "200 K": 22.1, "298 K": 23.6, "600 K": 24.6, "1000 K": 24.8}, "isochoric_specific_heat_at_298_K_J_per_g_K": 0.564, "mean_on_site_force_constant_N_per_m": {"K": 29, "Cu": 131, "Cl": 72}, "rms_displacement_along_one_axis_at_298_K_Å": {"K": 0.168, "Cu": 0.144, "Cl": 0.153}, "rms_displacement_along_one_axis_at_0_K_Å": {"K": 0.069, "Cu": 0.053, "Cl": 0.064}, "rms_displacement_by_axis_at_298_K_Å": {"K": {"a": 0.158, "b": 0.152, "c": 0.191}, "Cu": {"a": 0.166, "b": 0.148, "c": 0.121}, "Cl": {"a": 0.171, "b": 0.154, "c": 0.139}}}, "ground_state": {"method": "r²SCAN+rVV10", "program": "dft", "energy_above_hull_meV_per_atom": 22, "magnetic_order": "antiferromagnetic"}, "notes_on_the_results": {"notes": ["The optical frequencies at Γ are without the shift of the longitudinal modes, which takes none above the highest.", "The zone's boundary is listed only where a wave doubles the cell. The softest mode there has 50% of its kinetic energy on Cl, 33% on Cu and 17% on K, and moves the atoms mostly along a.", "The forces are those of its calculated antiferromagnetic order at 0 K.", "The remaining notes are on the crystal's structure and ground state.", "The crystal's relaxation moved far from the starting structure.", "The crystal lies 22 meV per atom above another structure of this formula, a measured one (COD 1528208) in space group P2_1/c too but with its atoms arranged differently."]}, "run_times": {"this_property": ["r²SCAN+rVV10 single point, 138 runs (spin-polarised): from 29 s (20 atoms, 64 k-points) to 2.7 min (40 atoms, 32 k-points) on 16 vCPUs, summing to 2.7 h.", "PBEsol+U single point, 4 runs (20 atoms, spin-polarised): from 11 s (12 k-points, light settings) to 31 s (20 k-points) on 4 vCPUs (AMD EPYC), summing to 86 s.", "PBEsol+U single point (20 atoms, 80 k-points, spin-polarised): 64 s on 16 vCPUs (Intel Xeon).", "PBEsol+U search for the lowest filling of the orbitals, 2 runs (20 atoms, 6 k-points, spin-polarised, light settings): 13 to 23 s each on 4 vCPUs (AMD EPYC).", "PBEsol+U relaxation (20 atoms, 20 k-points, spin-polarised, 5 steps): 23 s on 16 vCPUs (AMD EPYC).", "PBEsol+U single point with band energies, 3 runs (20 atoms, 80 k-points, spin-polarised): from 25 s (bands at 10 k-points) to 47 s (bands at 72 k-points) on 16 vCPUs (AMD EPYC), summing to 1.7 min.", "PBEsol+U DFPT permittivity and Born charges with their ground state (20 atoms, 48 k-points, further k-points of its own for the field's response, spin-polarised): 4.2 min on 16 vCPUs (AMD EPYC).", "phonopy, phonon spectrum and thermal properties from given force constants (20 atoms): 5 s on 4 vCPUs (AMD EPYC).", "phonopy, phonon density of states from given force constants (20 atoms): 3 s on 4 vCPUs (AMD EPYC).", "phonopy, phonon dispersion from given force constants (20 atoms): 2 s on 4 vCPUs (AMD EPYC).", "Together these used 45 vCPU-hours."]}}